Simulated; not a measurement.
{"formula": "Y4O4Te3", "space_group": "Amm2", "property": "elastic stiffness", "method": {"name": "r²SCAN, from the stresses under small strains with the atoms relaxed, at 0 K", "program": "dft", "known_error": "In our tests of r²SCAN on semiconductors and insulators without moments, the bulk modulus was typically 6% from the measured one (167 crystals), and the shear modulus 4%, mostly too high (57)."}, "notes": ["The values leave out spin–orbit coupling."], "caution": "Some of these results are doubtful; see the notes after them.", "structure": {"cell": {"a": 8.764, "b": 3.943, "c": 12.937}, "sites": [["Y", "2a", 0, 0, 0], ["Y", "2b", 0.5, 0, 0.0174], ["Y", "4c", 0.2391, 0, 0.6583], ["O", "2a", 0, 0, 0.5751], ["O", "2b", 0.5, 0, 0.6037], ["O", "4c", 0.245, 0, 0.0743], ["Te", "2a", 0, 0, 0.2959], ["Te", "4c", 0.3409, 0, 0.3462]], "relaxed_in": "r²SCAN", "starting_structure": "a calculated one from the Alexandria database"}, "values": {"bulk_modulus_GPa": null, "shear_modulus_GPa": null, "young_modulus_GPa": null, "poisson_ratio": null, "elastically_stable": null, "elastic_constants_GPa": null, "density_g_per_cm3": 5.96}, "ground_state": {"method": "r²SCAN", "program": "dft", "energy_above_hull_meV_per_atom": 105, "magnetic_order": "none"}, "notes_on_the_results": {"notes": ["A strain of about 1% moves atoms by up to 0.24 Å, too far for the stresses to be taken as linear in it, so there are no reliable elastic constants. The crystal is very soft along that motion, or unstable. Atoms of the site Te1, counting that element's sites in the structure's order, move furthest, one of them roughly along b, under the strain ε₁ = −1%, ε₄ = −1.5% (x along a and y in the plane of a and b).", "A linear fit to the stresses all the same gives, in GPa, C₁₁ = 173, C₁₂ = 51.0, C₁₃ = 52.2, C₂₂ = 187, C₂₃ = 57.4, C₃₃ = 119, C₄₄ = 27.7, C₅₅ = −40.6, C₆₆ = 49.7 (atoms relaxed under strains of about 1%, x along a and y in the plane of a and b). By those the crystal would be mechanically unstable, but such a fit can't show that it is. These numbers may be far off, and don't count as results.", "The remaining notes are on the crystal's structure and ground state.", "At its size, the gap in r²SCAN is typically 20 to 40% too narrow, by our tests, and can be under half the real one."]}, "run_times": {"this_property": ["r²SCAN relaxation in a fixed cell for the elastic constants, 6 runs (11 atoms, 288 k-points): from 36 s (5 steps) to 72 s (9 steps) on 16 vCPUs (AMD EPYC), summing to 4.8 min."]}}